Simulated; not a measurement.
{"material": "amorphous Zn₇₉Ga₁₃In₈ oxide", "nominal_atomic_percent": {"Ga": 6.18, "In": 3.8, "O": 52.49, "Zn": 37.53}, "how_its_cells_were_made": "The learned potential PET-MAD-S 1.6 cooled 6 melts of about 100 atoms (starting temperature 2200 to 2700 K) at 49 to 59 K/ps, with its pressure corrected to DFT's, to 45% of their starting temperature, and then to 300 K in a few ps. VASP, in r²SCAN+rVV10 without spin, then relaxed each glass's atoms and volume at 0 K. Springs kept the hot anions from pairing. So fast a quench leaves more disorder than a real glass has, and the composition may really crystallise or unmix.", "cell": "Number 2 of 6. One cell's values scatter about the glass's.", "atoms_in_the_cell": {"Ga": 6, "In": 4, "O": 52, "Zn": 37}, "structure": {"method": "A learned potential's quench, last relaxed in r²SCAN+rVV10 by our DFT code.", "cubic_cell_side_angstrom": 10.727, "positions_angstrom": {"Ga": [[4.05, 0.52, 5.47], [7.32, 1.32, 2.63], [5.69, 10.2, 10.17], [8.04, 5.74, 9.39], [6.11, 6.41, 4.97], [7.77, 2.81, 8.37]], "In": [[2.35, 6.1, 7.37], [0.14, 1.35, 1.61], [2.46, 2.81, 7.22], [5.36, 3.65, 3.09]], "O": [[0.62, 9.27, 4.91], [6.6, 6.02, 6.74], [8.73, 1.82, 1.54], [10.6, 9.58, 7.87], [8.37, 9.04, 5.7], [7.33, 7.54, 1.25], [8.69, 4.39, 8.33], [3.99, 3.81, 0.11], [3.31, 3.92, 2.97], [5.6, 1.74, 1.93], [5.82, 0.31, 5.58], [3.25, 0.4, 3.72], [10.31, 8.1, 0.0], [5.41, 8.07, 4.67], [6.21, 5.91, 9.6], [0.84, 1.42, 6.66], [4.72, 0.99, 9.88], [1.84, 2.12, 9.08], [1.15, 5.54, 3.69], [3.77, 4.46, 7.91], [10.52, 0.58, 10.37], [9.07, 5.51, 0.14], [7.44, 10.11, 0.05], [0.88, 6.62, 8.7], [9.92, 6.51, 6.24], [7.04, 2.66, 3.94], [8.95, 0.89, 5.35], [6.45, 4.62, 1.65], [2.29, 1.39, 1.13], [9.87, 7.57, 3.12], [2.49, 9.46, 9.9], [9.41, 3.83, 5.53], [1.98, 8.42, 2.31], [7.3, 2.7, 10.16], [5.58, 9.13, 8.74], [2.5, 6.98, 5.39], [9.25, 4.48, 2.44], [7.46, 10.3, 3.19], [4.84, 9.63, 1.11], [8.31, 7.46, 8.71], [1.75, 4.44, 6.18], [4.95, 4.95, 4.82], [1.25, 4.68, 0.7], [3.97, 6.59, 0.55], [4.04, 7.32, 7.65], [10.62, 10.35, 2.62], [8.79, 1.24, 8.3], [3.57, 2.29, 5.56], [7.69, 6.07, 4.13], [0.61, 2.46, 3.42], [6.57, 2.9, 7.03], [3.19, 9.98, 6.56]], "Zn": [[8.18, 3.8, 0.93], [0.4, 4.31, 2.45], [0.15, 5.08, 5.3], [0.06, 1.35, 8.52], [7.18, 1.69, 5.67], [2.81, 0.65, 10.05], [0.05, 8.6, 1.76], [9.0, 10.43, 6.97], [1.1, 7.47, 4.03], [6.65, 9.2, 1.88], [0.52, 9.48, 9.75], [3.25, 8.38, 0.86], [5.34, 4.35, 6.75], [9.49, 10.06, 4.2], [1.71, 10.01, 3.46], [6.68, 9.51, 4.91], [6.11, 7.38, 8.15], [8.44, 5.23, 6.61], [10.12, 7.61, 7.82], [10.39, 2.16, 5.23], [8.37, 8.38, 10.44], [0.18, 6.04, 10.39], [2.49, 2.33, 3.82], [1.2, 10.16, 6.49], [2.19, 3.11, 10.72], [5.9, 6.29, 0.86], [3.06, 5.14, 1.43], [8.66, 6.35, 2.14], [9.0, 7.45, 4.83], [3.87, 8.22, 5.8], [4.41, 5.2, 9.58], [2.92, 5.18, 4.56], [8.52, 0.94, 10.4], [3.66, 9.06, 8.41], [5.46, 2.58, 0.05], [8.29, 4.15, 4.01], [4.02, 0.56, 1.9]]}}, "density": {"method": "The volume that VASP's r²SCAN+rVV10 gave after the learned potential's quench.", "known_error": "It was 4% from the measured density (root mean square) in 45 oxide glasses and dense films.", "g_per_cm3": 5.55}, "thermal_conductivity": {"method": "Calculated by the harmonic theory of Allen and Feldman, in r²SCAN+rVV10 without spin, by our plane-wave PAW DFT code. That relaxed the cell's atoms again at its volume, to 0.003 eV/Å, and found its force constants by perturbation theory, at 500 eV and Γ. They were interpolated to 4×4×4 wavevectors, with the long-ranged forces of the Born charges. A mode's diffusivity sums its couplings to the others by the heat flux, and we gave that sum's delta function a Gaussian's standard deviation of 0.96 meV, which is four spacings of the lower half of the modes. The modes have Bose–Einstein statistics, and the structure is frozen at every temperature. Anharmonicity, the long free paths of sound waves, any electrons' heat and a film's interfaces are left out.", "known_error": "It usually reads low, and it failed its check on films. For about 55 bulk oxide glasses at room temperature, it gave a median 0.8 of the measured value, and 0.65 to 1.1 for eight in ten. About a quarter of those were measured as diffusivities, which we multiplied by our own heat capacities. For 19 oxide and nitride films the median was 0.8 too, but that range was 0.5 to 1.6, and it predicted the changes between one laboratory's films no better than assuming none. In–Zn and In–Ga–Zn oxides read 0.45 to 0.75, and no oxide of Hf or Zr could be checked. Other temperatures are nearly unchecked, and the cold values can be much lower still, as Si₃N₄'s was at 100 K.", "at_300_k_w_per_m_k": 0.743, "along_x_y_and_z_at_300_k_w_per_m_k": [0.758, 0.759, 0.712], "by_temperature_w_per_m_k": {"100 K": 0.453, "150 K": 0.575, "200 K": 0.654, "250 K": 0.707, "300 K": 0.743, "400 K": 0.786, "500 K": 0.808, "600 K": 0.821}}, "dielectric_response": {"method": "Perturbation theory in r²SCAN+rVV10 by our DFT code, on a shifted 2×2×2 mesh, with the ions' part from the harmonic modes at Γ. One soft mode can dominate that part in a cell.", "known_error": "These weren't themselves checked against measurements. In 356 oxide cells both constants were a median 2% above those of a method in VASP, whose static constant erred by about 25% against measured oxides. That one was 1.6 to 1.8 times too high for five of nine films with much La or Zr, and only 0.4 to 0.6 of the four highest measured constants, those of Nb₂O₅, SrTa₂O₆, LaLuO₃ and a bismuth borate.", "electronic_dielectric_constant": 4.18, "static_dielectric_constant": 10.9, "mean_born_charges_e": {"Ga": 2.73, "In": 3.07, "O": -2.04, "Zn": 2.1}}, "run_times": ["r²SCAN+rVV10 relaxation, perturbation theory with a field and Allen–Feldman sums in our DFT code (99 atoms): 590 s on 16 vCPUs (AMD EPYC)."]}